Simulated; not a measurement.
{"formula": "Na3PuSb2Te6", "space_group": "C2/m", "property": "refractive index and optical absorption", "method": {"name": "r²SCAN+rVV10 by independent particles, moved to HSE06's gap, without excitons, local fields, phonons or spin–orbit coupling", "program": "dft", "known_error": "We have no test on magnets, and in our tests on 54 other crystals with direct gaps over 1.2 eV, it missed the refractive index measured below the gap by 3% on average."}, "notes": ["Spin–orbit coupling, which is left out, splits a partly filled f shell, and may change the gap and this spectrum markedly.", "The onsets share the error of HSE06's gap. We have no test on such magnets, and in our tests on four magnetic dioxides of actinides HSE06 missed the measured gap by 0.3 eV on average.", "Coordinates of k are in the reciprocal axes of the conventional cell.", "The remaining notes are on the crystal's structure and ground state.", "A partly filled 5f shell has several states in r²SCAN, and a calculation can end in one that is up to 0.1 eV per atom above the lowest, with another gap and another ranking of the magnetic orders.", "With moments on an open 5f shell, the gap in r²SCAN+rVV10 was typically one to two thirds of HSE06's in our tests, both without spin–orbit coupling, which may narrow them.", "r²SCAN+rVV10 can choose the wrong magnetic order, or give one to a crystal that really has none."], "caution": "Some of these results are doubtful; see the notes after them.", "values": {"refractive_index_at_long_wavelengths": 3.15, "electronic_permittivity": 9.94, "refractive_index_at_589_nm": 3.71, "refractive_index_at_589_nm_by_polarisation": {"perpendicular to the ab plane": 3.32, "along b": 3.84, "along a": 3.94}, "birefringence_at_long_wavelengths": 0.345, "birefringence_at_589_nm": 0.62, "abbe_number": null, "onset_of_direct_absorption_at_1_per_μm_eV": 1.84, "onset_above_band_gap_eV": 0.1, "onset_of_direct_absorption_at_10_per_μm_eV": 2.61, "direct_absorption_at_589_nm_per_μm": 2.9, "efficiency_of_an_ideal_solar_cell_0.5_μm_thick_by_direct_absorption_percent": 23.6}, "structure": {"cell": {"a": 7.667, "b": 13.313, "c": 7.867, "beta": 109.03}, "sites": [["Na", "2a", 0, 0, 0], ["Na", "4g", 0, 0.332, 0], ["Pu", "2d", 0, 0.5, 0.5], ["Sb", "4h", 0, 0.1671, 0.5], ["Te", "4i", 0.239, 0, 0.7388], ["Te", "8j", 0.2477, 0.3298, 0.7342]], "relaxed_in": "r²SCAN+rVV10", "starting_structure": "a calculated one from the Alexandria database"}, "ground_state": {"method": "r²SCAN+rVV10", "program": "dft", "energy_above_hull_meV_per_atom": 5, "magnetic_order": "ferromagnetic", "kind_of_order_is_decided_in_this_method": false}, "notes_on_the_results": {"notes": ["Every transition is moved up by 0.98 eV, which makes the least direct gap 1.75 eV, as in HSE06. That is also its band gap, to within 0.02 eV.", "The transition across r²SCAN+rVV10's least direct gap, at the zone-boundary point k = (0.5, 0.5, 0), is forbidden or nearly so: its Kane energy 2|p|²/m is under 0.01 eV. The first transition at that point whose mean Kane energy is 1 eV or more lies 0.85 eV higher.", "Some polarisation reaches 1 per μm at 1.82 eV, and at 2.08 eV all of them do, a spread of 0.26 eV. The first polarisation lies along b and the last nearly perpendicular to the ab plane, 90° apart.", "Up to 9 eV, the mean ε₂, smoothed by 0.1 eV, has peaks of 1.0 at 2.1 eV, 14 at 3.0 eV, 25 at 4.0 eV and 5.8 at 7.2 eV.", "Light of 589 nm lies above the direct gap, so the index there is the real part of a complex one, which we haven't tested and which can change fast with the wavelength. The mean index rises by 0.7226 from 656 to 486 nm, for an Abbe number of 3.8, which doesn't count, since the crystal absorbs at or near those wavelengths.", "Sunlight (AM1.5G) offers 21.4 mA/cm² above the band gap of 1.74 eV, of which a film 500 nm thick on a mirror, with no reflection at its front, absorbs 17.8. With only the radiative loss of a perfect absorber with that gap, a film's efficiency would be 23.6%. That is as uncertain as the absorption near the edge.", "The shift exceeds the gap that it corrects, so the strength of the absorption near the edge is uncertain. Where that absorption is strong, the index is uncertain too, even at long wavelengths. In a magnet one shift for all transitions is crude, and those within an ion's own shell, which colour many such crystals, are missing. With Pu, spin–orbit coupling could lower the edge by anything from almost nothing to about 1.2 eV, and no value from this spectrum is corrected for that. If p, d or f levels of Pu, Sb and Te form a band edge, spin–orbit coupling mixes them, which can brighten a weak or forbidden transition, though not one that parity forbids, and can shrink the spread between polarisations. r²SCAN+rVV10 misplaces the f levels of Pu, so the transitions from or to them are unreliable.", "The remaining notes are on the crystal's structure and ground state.", "The ground state's moments on plutonium are the spins alone, without the orbital moments that spin–orbit coupling brings. The real moments on plutonium, and their order, may be quite different, or they may vanish.", "The magnetic order is undecided, since the states that were compared may fill their orbitals differently."]}, "run_times": {"this_property": ["HSE06 single point with band energies, 2 runs (12 atoms, 3×3×3 k-mesh, bands at 9 k-points, spin-polarised): 9.9 to 15 min each on 16 vCPUs (Intel Xeon).", "PBEsol+U single point, 3 runs (12 atoms, 8 k-points, spin-polarised): 19 s to 2.0 min each on 4 vCPUs (Intel Xeon), summing to 3.4 min.", "PBEsol+U search for the lowest filling of the orbitals (12 atoms, 8 k-points, spin-polarised, light settings): 2.8 min on 4 vCPUs (Intel Xeon).", "r²SCAN+rVV10 single point with independent-particle optics, 2 runs (12 atoms, 108 k-points, spin-polarised): 3.3 min (1 k-point for the optics, 32 empty bands) and 17 min (78 empty bands, k·p interpolation between the k-points) on 16 vCPUs (Intel Xeon).", "Together these used 12 vCPU-hours."]}}